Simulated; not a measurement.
{"formula": "K2HgO2", "space_group": "I4/mmm", "property": "refractive index and optical absorption", "method": {"name": "r²SCAN by independent particles, moved to HSE06's gap, without excitons, local fields, phonons or spin–orbit coupling", "program": "dft", "known_error": "In our tests on 54 crystals with direct gaps over 1.2 eV, it missed the refractive index measured below the gap by 3% on average, while Abbe numbers were about a quarter too high, and absorption near the edge was often only half the measured."}, "notes": ["If p, d or f levels of Hg form a band edge, spin–orbit coupling mixes them, which can brighten a weak or forbidden transition, though not one that parity forbids, and can shrink the spread between polarisations.", "The onsets share the error of HSE06's gap. In our tests on 150 semiconductors to which it gave 1 to 4 eV, HSE06 missed the measured gap by 0.3 eV on average, and was up to about 1 eV too narrow in ionic ones.", "The remaining notes are on the crystal's structure and ground state.", "The gap in r²SCAN is typically 20 to 30% too narrow, by our tests."], "structure": {"cell": {"a": 3.899, "c": 13.957}, "sites": [["K", "4e", 0, 0, 0.3301], ["Hg", "2a", 0, 0, 0], ["O", "4e", 0, 0, 0.141]], "relaxed_in": "r²SCAN", "starting_structure": "a measured one from the Crystallography Open Database"}, "values": {"refractive_index_at_long_wavelengths": 1.81, "electronic_permittivity": 3.26, "refractive_index_at_589_nm": 1.86, "refractive_index_at_589_nm_by_polarisation": {"across c": 1.71, "along c": 2.12}, "birefringence_at_long_wavelengths": 0.355, "birefringence_at_589_nm": 0.407, "abbe_number": 22, "onset_of_direct_absorption_at_1_per_μm_eV": 4.14, "onset_above_band_gap_eV": 0.72, "onset_of_direct_absorption_at_10_per_μm_eV": 4.2, "direct_absorption_at_589_nm_per_μm": 0, "efficiency_of_an_ideal_solar_cell_0.5_μm_thick_by_direct_absorption_percent": 0.0}, "ground_state": {"method": "r²SCAN", "program": "dft", "energy_above_hull_meV_per_atom": 0, "magnetic_order": "none"}, "notes_on_the_results": {"notes": ["Every transition is moved up by 1.01 eV, which makes the least direct gap 3.71 eV, as in HSE06. The band gap in HSE06 is 3.42 eV, and without phonons nothing is absorbed between the two.", "The transition across r²SCAN's least direct gap, at Γ, is forbidden or nearly so: its Kane energy 2|p|²/m is under 0.01 eV. The first transition at that point whose mean Kane energy is 1 eV or more lies 0.89 eV higher.", "Direct absorption that is under 1 per μm, but can still matter in a thick piece, begins at the least direct gap of 3.71 eV.", "Some polarisation reaches 1 per μm at 4.12 eV, and at 4.59 eV all of them do, a spread of 0.46 eV. By axis, it is first reached at 4.59 eV across c and 4.12 eV along c.", "Up to 11 eV, the mean ε₂, smoothed, has 5 peaks, of which the lowest in energy and the most prominent are 1.6 at 4.8 eV, 4.2 at 5.8 eV, 7.3 at 7.2 eV and 2.6 at 8.3 eV.", "Spin–orbit coupling, which is left out, narrows the band gap by 0.07 eV, but hardly changes the least direct one."]}, "run_times": {"this_property": ["HSE06 single point with band energies (5 atoms, 147 k-points, bands at 5 k-points): 13 s on 16 vCPUs (AMD EPYC).", "r²SCAN single point with independent-particle optics, 2 runs (5 atoms, 147 k-points): 4 s (1 k-point for the optics, 11 empty bands) and 11 s (21 empty bands) on 4 vCPUs (AMD EPYC).", "Together these used 4.5 vCPU-minutes."]}}